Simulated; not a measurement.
{"formula": "Zr6ZnN", "space_group": "P-1", "property": "orbital make-up of the electronic states", "method": {"name": "r²SCAN, with Löwdin's projections of the states", "program": "our DFT code", "known_error": "In our tests on 61 crystals, our DFT code and VASP agreed within 0.05 eV on a centre and 1 point on a share nine times in ten, but another choice of orbitals often changes a share by 10 to 60% of itself, and typically moves a centre by 0.1 eV, or by 0.3 for an early metal's d and 0.7 for a metal's p."}, "notes": ["Our DFT code projects the states on free atoms' orbitals, made orthogonal by Löwdin's method, and our own script averages over energy, so counts and shares are approximate.", "A shell's centre is the mean energy of the middle 80% of its filled states, over all its element's atoms, and its marks are the means around their 10% and 90% points. Its count includes its share of the bonds, so a formally empty shell has one too.", "What a shell has below the lowest energy that is counted, as in the 2s bands of N, O and F, is left out, so its count can be short.", "In our tests against measurement (in arXiv:1505.05245 and arXiv:2007.11150), r²SCAN put the d states of Zn and Cd 1.6 to 3.2 eV too high.", "Energies are from the Fermi level, and states are counted down to −12 eV, or −17 for Zn 3d. A shell may have gaps between its marks, so its centre is a mean and needn't be a level. Weight in a distant band can pull a mark far out, and the centre too.", "Densities of states are of both spins, and are converged to about 5%, except beside narrow peaks and in dips. Those at the Fermi level are averaged over about 0.1 eV, so beside a steep edge they take in its tail.", "The rest of the states lies in shells that aren't named, such as most elements' outer s, or in no orbital, as between the atoms. Most metals' empty p shells aren't projected on, so their neighbours' counts and shares take in part of that weight."], "values": {"filled_shells": {"Zr 4d": {"electrons_per_atom": 3.0, "centre_eV": -1.54, "lower_mark_eV": -4.3, "upper_mark_eV": -0.3}, "Zn 3d": {"electrons_per_atom": 9.9, "centre_eV": -7.25, "lower_mark_eV": -7.3, "upper_mark_eV": -7.2}, "N 2p": {"electrons_per_atom": 4.1, "centre_eV": -4.84, "lower_mark_eV": -5.4, "upper_mark_eV": -2.7}}, "states_at_the_fermi_level_per_eV_per_atom": 0.78, "mean_states_per_eV_per_atom_in_ranges_from_the_fermi_level": {"−1.5 to 0 eV": 0.98, "−0.3 to 0 eV": 0.86, "0 to 0.3 eV": 0.67, "0 to 1.5 eV": 0.84}, "shares_at_the_fermi_level_percent": {"Zr 4d": 81, "N 2p": 1, "the rest": 18}, "states_at_the_fermi_level_per_eV_per_atom_of_its_element": {"Zr 4d": 0.84, "Zn 3d": 0.018, "N 2p": 0.066}}, "structure": {"cell": {"a": 5.088, "b": 5.783, "c": 5.929, "alpha": 80.92, "beta": 66.72, "gamma": 89.62}, "sites": [["Zr", "2i", 0.1016, 0.6293, 0.7521], ["Zr", "2i", 0.2643, 0.1782, 0.4853], ["Zr", "2i", 0.4353, 0.7097, 0.1575], ["Zn", "1a", 0, 0, 0], ["N", "1h", 0.5, 0.5, 0.5]], "relaxed_in": "r²SCAN", "starting_structure": "a calculated one from the Alexandria database"}, "ground_state": {"method": "r²SCAN", "program": "our DFT code", "energy_above_hull_meV_per_atom": 113, "magnetic_order": "none"}, "notes_on_the_results": {"notes": ["Within 1.5 eV of the Fermi level the density of states, per eV and atom and averaged over about 0.1 eV, is highest (1.20) at −1.15 eV. Within 1.5 eV of the Fermi level it is lowest (0.65) at +0.20 eV."]}, "run_times": {"this_property": ["Our DFT code, r²SCAN single point with density of states (8 atoms, 336 k-points, 2,016-point k-mesh for the density of states): 55 s on 16 vCPUs (AMD EPYC)."]}}